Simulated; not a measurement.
{"formula": "GaSb4Te7", "space_group": "P-3m1", "property": "relaxed structure and formation energy", "method": {"name": "r²SCAN+rVV10", "program": "dft", "known_error": "On layered crystals in our tests, it missed measured formation enthalpies by 0.08 eV per atom and volumes by 1.9% on average. Its competing phases and elements may have used any of our builds. Put on one zero, their energies agreed within 0.13 meV per atom in nine of ten, but about one magnetic run in fifty ended in another state."}, "notes": ["The values with spin–orbit coupling rest on a further run, with no atom moved. All the others leave it out.", "The hull is built from a list of measured and predicted phases of these elements, in the same method. Most of those were relaxed by a learned potential and then loosely by DFT, which in a few left the potential's cell as it was.", "The states at the Fermi level are averaged over about 0.1 eV.", "A label such as Sb1 counts that element's sites, in the structure's order.", "Our list of phases has no other structure of this formula, so none was compared."], "structure": {"cell": {"a": 4.242, "c": 24.132}, "sites": [["Ga", "1a", 0, 0, 0], ["Sb", "2d", "1/3", "2/3", 0.1507], ["Sb", "2d", "1/3", "2/3", 0.4172], ["Te", "1b", 0, 0, 0.5], ["Te", "2c", 0, 0, 0.2224], ["Te", "2d", "1/3", "2/3", 0.6541], ["Te", "2d", "1/3", "2/3", 0.9316]], "relaxed_in": "r²SCAN+rVV10", "before_relaxation": {"source": "a calculated one from the Alexandria database", "space_group": "P-3m1", "cell": {"a": 4.314, "c": 23.972}, "sites": [["Ga", "1a", 0, 0, 0], ["Sb", "2d", "1/3", "2/3", 0.1527], ["Sb", "2d", "1/3", "2/3", 0.4165], ["Te", "1b", 0, 0, 0.5], ["Te", "2c", 0, 0, 0.2247], ["Te", "2d", "1/3", "2/3", 0.6554], ["Te", "2d", "1/3", "2/3", 0.9302]]}}, "values": {"formation_energy_eV_per_atom": -0.138, "energy_above_hull_meV_per_atom": 40, "cohesive_energy_eV_per_atom": 2.78, "band_gap_eV": 0.0, "states_at_fermi_level_per_eV_per_atom": 0.27, "unenhanced_sommerfeld_coefficient_mJ_per_K2_per_mol_of_atoms": 0.65, "density_g_per_cm3": 6.4, "volume_Å3_per_atom": 31.34, "magnetic_order": "none", "formation_energy_with_spin_orbit_eV_per_atom": -0.131, "band_gap_with_spin_orbit_eV": 0.0, "states_at_fermi_level_with_spin_orbit_per_eV_per_atom": 0.27, "dimensions_of_bonding": 2, "is_polar": false, "nearest_neighbours_Å": {"Ga–Te": 2.95, "Sb–Te": 2.99}, "neighbours": {"Ga": "6 Te at 2.95 Å [GaTe₆ octahedron]", "Sb1 and Sb2": "6 Te at 2.99 to 3.16 Å [SbTe₆ octahedron, angles 84 to 93°]", "Te1": "6 Sb at 3.16 Å", "Te2 and Te3": "3 Sb at 2.99 to 3.00 Å", "Te4": "3 Ga at 2.95 Å and 3 Sb at 3.15 Å"}, "lowest_mixture_of_other_formulas": [{"formula": "Sb2Te3", "space_group": "R-3m", "share_of_atoms": 0.595, "formation_energy_eV_per_atom": -0.128, "structure_is_from": "the Materials Project"}, {"formula": "Ga7Te10", "space_group": "R32", "share_of_atoms": 0.202, "formation_energy_eV_per_atom": -0.388, "structure_is_from": "the Materials Project"}, {"formula": "Sb8Te9", "space_group": "R-3m", "share_of_atoms": 0.202, "formation_energy_eV_per_atom": -0.115}], "energy_above_that_mixture_meV_per_atom": 40}, "notes_on_the_results": {"notes": ["DFT reaches this structure both by itself and after a learned potential has taken the relaxation's first steps. No distortion of lower symmetry was looked for, except any that an order of spins or orbitals brings, so the crystal may be unstable against one.", "Through its 6 Te, Ga shares edges with 6 Ga and 6 Sb, and corners with 6 Sb. Through its 6 Te, Sb1 shares edges with 3 Ga and 6 Sb, and corners with 3 Ga. Through its 6 Te, Sb2 shares edges with 9 Sb, and corners with 3 Sb (Sb–Te–Sb 180°).", "The strongest bonds, judged by their lengths, form layers, and the shortest contact between those is Te–Te at 3.86 Å.", "The formation energy is relative to α-Ga, rhombohedral Sb and trigonal Te.", "No moments survive from a start with parallel spins."]}, "run_times": {"relaxation_and_ground_state": ["The learned potential PET-MAD, first guess at the structure, which DFT may not use (12 atoms): 19 s on 4 vCPUs (AMD EPYC).", "r²SCAN+rVV10 single point, 3 runs (12 atoms): from 11 s to 13 s (both of those: 27 k-points, spin-polarised) on 4 vCPUs (AMD EPYC), summing to 35 s.", "r²SCAN+rVV10 single point (12 atoms, 144 k-points, spin-polarised, light settings): 9 s on 16 vCPUs (AMD EPYC).", "r²SCAN+rVV10 relaxation, 3 runs (12 atoms): from 11 s (98 k-points, 5 steps) to 30 s (144 k-points, 7 steps) on 16 vCPUs (AMD EPYC), summing to 67 s.", "r²SCAN+rVV10 single point with band energies (12 atoms, 144 k-points, bands at 100 k-points): 18 s on 16 vCPUs (AMD EPYC).", "r²SCAN+rVV10 single point with density of states (12 atoms, 98 k-points, 784-point k-mesh for the density of states): 9 s on 16 vCPUs (AMD EPYC).", "r²SCAN+rVV10+SOC single point with density of states (12 atoms, 98 k-points, 784-point k-mesh for the density of states): 41 s on 16 vCPUs (AMD EPYC).", "Together these used 42 vCPU-minutes."]}}